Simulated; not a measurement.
{"formula": "CoGa2Br6Cl2", "space_group": "C2/m", "property": "orbital make-up of the electronic states", "method": {"name": "r²SCAN+U+rVV10 (U = 2.3 eV on Co), with Löwdin's projections of the states", "program": "our DFT code", "known_error": "In our tests on eleven compounds of Cr to Ni, VASP's U, which acts on other orbitals than our DFT code's, gave the d states 1 to 9 points more of the valence edge, in one made the lowest empty state another band's, and moved the d states' centre up by up to 0.4 eV and the anion's p down by up to 0.6 in the five where those were compared, while another choice of orbitals often changes a share by 10 to 60% of itself."}, "notes": ["Our DFT code projects the states on free atoms' orbitals, made orthogonal by Löwdin's method, and our own script averages over energy, so counts and shares are approximate.", "A shell's centre is the mean energy of the middle 80% of its filled states, over all its element's atoms, and its marks are the means around their 10% and 90% points. Its count includes its share of the bonds, so a formally empty shell has one too.", "The U lowers the filled states of the shell that it acts on and raises the empty ones, so these figures depend on its size.", "The shares of the highest filled and the lowest empty state are means over any states that are degenerate with them. Those within 0.3 eV can differ, since a flatter band nearby can outweigh that state.", "The rest of the states lies in shells that aren't named, such as most elements' outer s, or in no orbital, as between the atoms. Most metals' empty p shells aren't projected on, so their neighbours' counts and shares take in part of that weight.", "These states are calculated without spin–orbit coupling, which would split Br 4p.", "The remaining notes are on the crystal's structure and ground state.", "In our tests on five chlorides and bromides, the gap in r²SCAN with a U was up to 1.5 eV too narrow.", "r²SCAN+U+rVV10 can choose the wrong magnetic order, or give one to a crystal that really has none."], "caution": "The crystal's structure or ground state is in some doubt; see the notes after the results.", "values": {"filled_shells": {"Co 3d": {"electrons_per_atom": 7.3, "centre_eV": -3.41, "lower_mark_eV": -4.9, "upper_mark_eV": -1.1}, "Ga 4s": {"electrons_per_atom": 0.9, "centre_eV": -7.44, "lower_mark_eV": -14.7, "upper_mark_eV": -4.4}, "Ga 4p": {"electrons_per_atom": 1.6, "centre_eV": null, "lower_mark_eV": null, "upper_mark_eV": -1.7}, "Br 4p": {"electrons_per_atom": 5.3, "centre_eV": -1.47, "lower_mark_eV": -3.8, "upper_mark_eV": -0.3}, "Cl 3p": {"electrons_per_atom": 5.4, "centre_eV": -2.33, "lower_mark_eV": -4.8, "upper_mark_eV": -0.9}}, "shares_within_0.3_eV_of_the_valence_band_top_percent": {"Br 4p": 93, "Cl 3p": 3, "Co 3d": 2, "Ga 4p": 1, "the rest": 1}, "shares_within_0.3_eV_of_the_conduction_band_bottom_percent": {"Co 3d": 95, "Br 4p": 2, "Cl 3p": 1, "the rest": 1}, "shares_of_the_highest_filled_state_percent": {"Br 4p": 93, "Co 3d": 4, "Cl 3p": 2}, "shares_of_the_lowest_empty_state_percent": {"Co 3d": 95, "Br 4p": 2, "Cl 3p": 1, "the rest": 1}}, "structure": {"cell": {"a": 12.12, "b": 8.802, "c": 6.032, "beta": 96.12}, "sites": [["Co", "2a", 0, 0, 0], ["Ga", "4i", 0.1943, 0, 0.6343], ["Br", "4i", 0.3803, 0, 0.7411], ["Br", "8j", 0.0962, 0.2039, 0.7741], ["Cl", "4i", 0.1739, 0, 0.2637]], "relaxed_in": "r²SCAN+U+rVV10 (U = 2.3 eV on Co)", "starting_structure": "a calculated one from the Open Quantum Materials Database"}, "ground_state": {"method": "r²SCAN+U+rVV10", "program": "our DFT code", "energy_above_hull_meV_per_atom": 7, "magnetic_order": "antiferromagnetic"}, "notes_on_the_results": {"notes": ["Part of Ga 4p lies far down, among the s bands, which pull its lower mark down to −14.7 eV, and can pull its centre too, which comes out at −6.54 eV, so neither is given as a value.", "Energies are from the valence-band top, and states are counted down to −12 eV, or −17 for Ga 4s, Ga 4p, Br 4p and Cl 3p. A shell may have gaps between its marks, so its centre is a mean and needn't be a level. Weight in a distant band can pull a mark far out, and the centre too.", "The remaining notes are on the crystal's structure and ground state.", "The electrons with a U may settle in several states, and this is the lowest that a search found in this cell."]}, "run_times": {"this_property": ["Our DFT code, r²SCAN+U+rVV10 single point with density of states (22 atoms, 4×4×4 k-mesh, 8×8×8 k-mesh for the density of states, spin-polarised): 1.9 min on 16 vCPUs (AMD EPYC)."]}}